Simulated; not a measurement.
{"formula": "TlFe3(CO3)4", "space_group": "C2", "property": "refractive index and optical absorption", "method": {"name": "r²SCAN+U by independent particles, moved to HSE06's gap, without excitons, local fields, phonons or spin–orbit coupling", "program": "dft", "known_error": "We have no test on magnets, and in our tests on 54 other crystals with direct gaps over 1.2 eV, it missed the refractive index measured below the gap by 3% on average."}, "notes": ["In a magnet one shift for all transitions is crude, and those within an ion's own shell, which colour many such crystals, are missing. If p, d or f levels of Tl form a band edge, spin–orbit coupling mixes them, which can brighten a weak or forbidden transition, though not one that parity forbids.", "HSE06 can hold up moments and open a false gap in a compound that is really a metal, as many with one d electron or a mixed valence are.", "The onsets share the error of HSE06's gap. In our tests on 44 magnetic insulators of 3d metals, HSE06 missed the measured gap, mostly an edge of absorption, by 0.7 eV on average, and was usually too wide.", "The remaining notes are on the crystal's structure and ground state.", "In our tests on oxides, the gap in r²SCAN with a U missed measured ones by 0.5 eV on average, and was about as often too wide as too narrow.", "r²SCAN+U can choose the wrong magnetic order, or give one to a crystal that really has none.", "With a U, an order of the d orbitals can distort a crystal far more than it really does."], "caution": "The crystal's structure or ground state is in some doubt; see the notes after the results.", "values": {"refractive_index_at_long_wavelengths": 2.01, "electronic_permittivity": 4.04, "refractive_index_at_589_nm": 2.05, "refractive_index_at_589_nm_by_polarisation": {"at 29° from a": 1.77, "at 11° from c": 2.03, "along b": 2.32}, "birefringence_at_long_wavelengths": 0.215, "birefringence_at_589_nm": 0.551, "abbe_number": null, "onset_of_direct_absorption_at_1_per_μm_eV": 0.89, "onset_above_band_gap_eV": 0.01, "onset_of_direct_absorption_at_10_per_μm_eV": 3.23, "direct_absorption_at_589_nm_per_μm": 6.0, "efficiency_of_an_ideal_solar_cell_0.5_μm_thick_by_direct_absorption_percent": 18.1}, "structure": {"cell": {"a": 7.963, "b": 9.474, "c": 6.203, "beta": 108.3}, "sites": [["Tl", "2a", 0, 0, 0], ["Fe", "2a", 0, 0.442, 0], ["Fe", "4c", 0.227, 0.7579, 0.5465], ["C", "2b", 0, 0.0239, 0.5], ["C", "2b", 0, 0.4788, 0.5], ["C", "4c", 0.2207, 0.7166, 0.0423], ["O", "2b", 0, 0.6115, 0.5], ["O", "2b", 0, 0.8852, 0.5], ["O", "4c", 0.0495, 0.4073, 0.35], ["O", "4c", 0.1217, 0.0858, 0.4456], ["O", "4c", 0.176, 0.5865, 0.9952], ["O", "4c", 0.1913, 0.7824, 0.2013], ["O", "4c", 0.1977, 0.28, 0.0851]], "relaxed_in": "r²SCAN+U (U = 2.5 eV on Fe)", "starting_structure": "a calculated one from the Alexandria database"}, "ground_state": {"method": "r²SCAN+U", "program": "dft", "energy_above_hull_meV_per_atom": 53, "magnetic_order": "antiferromagnetic"}, "notes_on_the_results": {"notes": ["Every transition is moved up by 0.42 eV, which makes the least direct gap 0.89 eV, as in HSE06. That is also its band gap.", "The transition across r²SCAN+U's least direct gap is forbidden or nearly so: its Kane energy 2|p|²/m is under 0.01 eV. No transition at that point up to 3.0 eV higher has a mean Kane energy of 1 eV.", "The polarisations' onsets lie close together: their spread, from where one reaches 1 per μm to where all do, is 0.06 eV.", "Up to 8 eV, the mean ε₂, smoothed by 0.1 eV, has 5 peaks, of which the lowest in energy and the most prominent are 1.2 at 1.0 eV, 0.88 at 2.1 eV, 1.2 at 4.3 eV and 2.9 at 6.6 eV.", "Light of 589 nm lies above the direct gap, so the index there is the real part of a complex one, which we haven't tested and which can change fast with the wavelength. The mean index doesn't rise from 656 nm to 486, where it is 2.08 and 2.00, so it has no Abbe number.", "Sunlight (AM1.5G) offers 52.1 mA/cm² above the band gap of 0.89 eV, of which a film 500 nm thick on a mirror, with no reflection at its front, absorbs 33.4. With only the radiative loss of a perfect absorber with that gap, a film's efficiency would be 18.1%.", "The remaining notes are on the crystal's structure and ground state.", "The crystal's relaxation began in space group R32 with 20 atoms in the primitive cell, and didn't keep that symmetry.", "The pattern of the opposed spins is in doubt, since the order that was lowest in rougher runs seems to lack a change of structure by which the ground state gained.", "Against the structure on which the magnetic orders were first compared, the lowest one's relaxation strains the crystal by up to 1.7% and shifts atoms by up to 0.18 Å.", "The ground state's band edges weren't searched for again with spin–orbit coupling, so its gap with that may be too wide."]}, "run_times": {"this_property": ["HSE06 single point with band energies, 2 runs (40 atoms, 18 k-points, bands at 4 k-points, spin-polarised): 1.7 to 2.0 min each on 16 vCPUs (AMD EPYC).", "PBEsol+U single point, 2 runs (40 atoms, 9 k-points, spin-polarised): 10 to 30 s each on 4 vCPUs (AMD EPYC).", "PBEsol+U search for the lowest filling of the orbitals (40 atoms, 9 k-points, spin-polarised, light settings): 2.3 min on 4 vCPUs (AMD EPYC).", "r²SCAN+U single point with independent-particle optics (40 atoms, 256 k-points, 283 bands, k·p interpolation between the k-points, spin-polarised): 5.2 min on 16 vCPUs (AMD EPYC).", "r²SCAN+U single point with independent-particle optics (40 atoms, 256 k-points, 1 k-point for the optics, 75 empty bands, spin-polarised): 6.6 min on 16 vCPUs (AMD EPYC).", "Together these used 4.3 vCPU-hours."]}}